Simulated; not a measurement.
{"series": "Capture at the levels of Cu_Si in silicon", "what_changes": "the charge", "about": "These values are gathered from the members' own records, and the series may have further members that aren't given here. A pair of members is compared in the methods that have both. The methods disagree on it if two put it in opposite orders, each by more than any stated margin, and it's otherwise too close to tell if one is within that margin. Signs are counted likewise. A percentage is null where the mean size is within the margin. Agreement between methods doesn't show that they're right.", "quantities": [{"quantity": "the level above the valence band, in eV", "methods_and_checks": ["DFT, in supercells of 120 to 224 sites, with the screened hybrid HSE06, r²SCAN with 1/ε∞ of exact exchange (DD-r²SCAN), the middle-range hybrid HISS and plain r²SCAN. Each has its own band edges and its own curves, along the line between the two charges' minima. A small v is a vacancy. HSE06's levels passed their lab check, missing 55 measured ones, mostly in Si, Ge and GaN, by 0.13 eV on average (10% of the gap), while HISS's and r²SCAN's failed it. HSE06's differences within a host missed by 0.14 eV, nearly their own mean size, its only three in oxides were about 0.4 eV too shallow, and no gate oxide or silicon nitride was checked."], "members": [{"member": "(0/-1)", "note": "Its own record has further notes.", "HSE06": 0.46, "DD-r²SCAN": 0.45, "HISS": 0.69, "r²SCAN": 0.31}, {"member": "(-1/-2)", "note": "Its own record has further notes.", "HSE06": 0.96, "DD-r²SCAN": 0.93, "HISS": 1.1, "r²SCAN": 0.75}], "agreement": {"margin": 0.03, "all methods": {"on_each_member's_sign": {"disagree": 0}, "on_each_pair's_order": {"disagree": 0}}, "DD-r²SCAN against HSE06": {"on_each_member's_sign": {"disagree": 0}, "on_each_pair's_order": {"disagree": 0}, "mean_difference": -0.02, "mean_absolute_difference_as_percent_of_the_mean_size": 2.8, "mean_absolute_difference_in_changes_between_members_as_percent_of_their_mean_size": 4.0}, "HISS against HSE06": {"on_each_member's_sign": {"disagree": 0}, "on_each_pair's_order": {"disagree": 0}, "mean_difference": 0.185, "mean_absolute_difference_as_percent_of_the_mean_size": 26.1, "mean_absolute_difference_in_changes_between_members_as_percent_of_their_mean_size": 18.0}, "r²SCAN against HSE06": {"on_each_member's_sign": {"disagree": 0}, "on_each_pair's_order": {"disagree": 0}, "mean_difference": -0.18, "mean_absolute_difference_as_percent_of_the_mean_size": 25.4, "mean_absolute_difference_in_changes_between_members_as_percent_of_their_mean_size": 12.0}}}, {"quantity": "the mean of the two charges' relaxation energies, in eV", "methods_and_checks": ["DFT, in supercells of 120 to 224 sites, with the screened hybrid HSE06, r²SCAN with 1/ε∞ of exact exchange (DD-r²SCAN), the middle-range hybrid HISS and plain r²SCAN. Each has its own band edges and its own curves, along the line between the two charges' minima. A small v is a vacancy. These missed their lab check: 20 in HSE06, mostly in GaN, were too large by 0.17 eV on average (53% of their mean), as an offset and not a factor, though changes within a host were good to 28%."], "members": [{"member": "(0/-1)", "note": "Its own record has further notes.", "HSE06": 0.19, "DD-r²SCAN": 0.17, "HISS": 0.35, "r²SCAN": 0.07}, {"member": "(-1/-2)", "note": "Its own record has further notes.", "DD-r²SCAN": 0.1, "HISS": 0.18, "r²SCAN": 0.08}]}, {"quantity": "the classical barrier to capturing an electron, in eV, where the level is in the gap and the curves give one under 2.5", "methods_and_checks": ["DFT, in supercells of 120 to 224 sites, with the screened hybrid HSE06, r²SCAN with 1/ε∞ of exact exchange (DD-r²SCAN), the middle-range hybrid HISS and plain r²SCAN. Each has its own band edges and its own curves, along the line between the two charges' minima. A small v is a vacancy. These missed their lab check: half of 16 in HSE06 were 0.12 to 2.3 eV where the measured activation energy is under 0.09, so a high one doesn't show that the real capture is slow."], "members": [{"member": "(0/-1)", "note": "Its own record has further notes. HSE06's and HISS's rest on an extended curve.", "HISS": 0.03}, {"member": "(-1/-2)", "note": "Its own record has further notes.", "HSE06": 0.01, "DD-r²SCAN": 0.04, "r²SCAN": 0.01}]}]}